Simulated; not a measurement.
{"formula": "CdZn3Te4", "space_group": "P-43m", "property": "core-level binding energy in X-ray photoemission", "of": {"line": "Zn 2p3/2"}, "method": {"name": "HSE06 without the valence electrons' spin–orbit coupling, with a core electron taken out of one atom in a supercell of 32 atoms, and the valence electrons relaxed (ΔSCF)", "program": "dft", "known_error": "In our tests without moments, this calculation in HSE06 put 15 measured lines of elements past Ti too low by 0.4 to 2.8 eV, so only differences between one element's crystals should be set against measurements."}, "notes": ["The hole leaves the supercell charged. The DFT code adds 0.27 eV for its periodic images, with the electrons' permittivity of 7.8 that it gives in r²SCAN.", "Counted from the valence band's top, an energy tells as much of that top as of the atom's charge, and a spectrum that is counted from the Fermi level would lie higher.", "If the valence band's top is mainly of the p states of Te, spin–orbit coupling would raise it, and the energy with it, by tenths of an eV.", "The energies are the calculation's own, with no measured line to set their scale. In the supercell, the DFT code's search for a lower state of the electrons was off. Satellites, vibrations and surfaces are left out.", "The remaining notes are on the crystal's structure and ground state.", "The gap in r²SCAN+rVV10 is typically 20 to 30% too narrow, by our tests.", "With spin–orbit coupling a gap in r²SCAN+rVV10 is usually too narrow, so it needn't be nearer the real one than the gap without."], "values": {"binding_energy_from_the_valence_band_top_eV": 1018.7, "counted_from": "the valence band's top"}, "structure": {"cell": {"a": 6.192}, "sites": [["Cd", "1a", 0, 0, 0], ["Zn", "3c", 0, 0.5, 0.5], ["Te", "4e", 0.2598, 0.2598, 0.2598]], "relaxed_in": "r²SCAN+rVV10", "starting_structure": "an ordered model of a disordered alloy, made by putting other elements into a structure from the Materials Project or the Crystallography Open Database and relaxing it with the learned potential PET-OMat"}, "ground_state": {"method": "r²SCAN+rVV10", "program": "dft", "energy_above_hull_meV_per_atom": 11, "magnetic_order": "none"}, "notes_on_the_results": {"notes": ["The same calculation in plain r²SCAN gives 1024.24 eV. Part of that difference is the core's own, and alike in all of the element's crystals."]}, "run_times": {"this_property": ["HSE06 single point (8 atoms, 32 k-points): 11 s on 16 vCPUs (AMD EPYC).", "r²SCAN DFPT permittivity and Born charges with their ground state (8 atoms, 5×5×5 k-mesh, 5×5×5 k-mesh for the density and further k-points of its own for the field's response): 21 s on 16 vCPUs (AMD EPYC).", "pydefect, image-charge correction: 2 s on 4 vCPUs (AMD EPYC).", "HSE06 ΔSCF core-level binding energy from a ground state and a spin-polarised core-hole run (32 atoms, 2×2×2 k-mesh): 7.2 min on 32 vCPUs (AMD EPYC).", "r²SCAN+rVV10 single point (8 atoms, 32 k-points): 6 s on 4 vCPUs (AMD EPYC).", "r²SCAN single point (8 atoms, 32 k-points): 6 s on 4 vCPUs (AMD EPYC).", "r²SCAN ΔSCF core-level binding energy from a ground state and a spin-polarised core-hole run (32 atoms, 2×2×2 k-mesh): 31 s on 16 vCPUs (AMD EPYC).", "Together these used 4.2 vCPU-hours."]}}